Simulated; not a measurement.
{"formula": "Co3NiAs4", "space_group": "Pm", "property": "relaxed structure and formation energy", "method": {"name": "r²SCAN", "program": "dft", "known_error": "On magnetic metals in our tests, it missed measured formation enthalpies by 0.08 eV per atom and volumes by 2% on average. Its competing phases and elements may have used any of our builds. Put on one zero, their energies agreed within 0.13 meV per atom in nine of ten, but about one magnetic run in fifty ended in another state."}, "notes": ["A learned potential took the relaxation's first steps, and DFT finished it. No distortion of lower symmetry was looked for, except any that an order of spins or orbitals brings, so the crystal may be unstable against one.", "The hull is built from a list of measured and predicted phases of these elements, in the same method. Most of those were relaxed by a learned potential and then loosely by DFT, which in a few left the potential's cell as it was.", "In our tests the cohesive energies of 22 transition metals missed by 0.4 eV per atom on average, and a compound carries its elements' errors in proportion.", "The states at the Fermi level are averaged over about 0.1 eV.", "A label such as Co1 counts that element's sites, in the structure's order.", "Our list of phases has no other structure of this formula, so none was compared.", "r²SCAN puts the magnetic metals Cr, Fe and Co too low in energy beside many of their compounds, so one that has been made can seem unstable, most of all where that element is among its competing phases. In our tests, the formation energies of CoSb, Co₂P, Zr₂Co, HfCo₂, FeGe, FeSi and Cr₃Si lay about 0.1 to 0.2 eV per atom above measured ones, but those of Pt's alloys with Cr or Fe (CrPt₃, FePt, FePt₃ and Fe₃Pt) lay about as far below.", "r²SCAN can give a metal moments that are too large, or that the real one lacks, and can choose the wrong order."], "caution": "Some of these results are doubtful; see the notes after them.", "values": {"formation_energy_eV_per_atom": -0.2, "energy_above_hull_meV_per_atom": 37, "cohesive_energy_eV_per_atom": 3.99, "band_gap_eV": 0.0, "states_at_fermi_level_per_eV_per_atom": 0.37, "unenhanced_sommerfeld_coefficient_mJ_per_K2_per_mol_of_atoms": 0.87, "density_g_per_cm3": 8.21, "volume_Å3_per_atom": 13.52, "magnetic_order": "ferromagnetic", "kind_of_order_is_decided_in_this_method": false, "net_moment_μB_per_formula_unit": 1.92, "dimensions_of_bonding": 3, "is_polar": true, "nearest_neighbours_Å": {"Co–As": 2.3, "Ni–As": 2.35}, "neighbours": {"Co1 and Co2": "6 As at 2.30 to 2.46 Å and 2 Co at 2.61 Å [CoAs₆ octahedron, angles 75 to 99°]", "Co3": "6 As at 2.32 to 2.49 Å and 2 Ni at 2.60 and 2.63 Å [CoAs₆ octahedron, angles 74 to 98°]", "Ni": "6 As at 2.35 to 2.49 Å and 2 Co at 2.60 and 2.63 Å [NiAs₆ octahedron, angles 75 to 99°]", "As1 and As2": "4 Co at 2.30 to 2.46 Å and 2 Ni at 2.41 to 2.45 Å", "As3": "5 Co (1 at 2.32, 2 at 2.38 and 2 at 2.41 Å) and 1 Ni at 2.49 Å", "As4": "1 Ni at 2.35 Å and 5 Co (2 at 2.39, 2 at 2.44 and 1 at 2.49 Å)"}, "shortest_distances_of_other_pairs_Å": {"Ni–Ni": 3.52}, "lowest_mixture_of_other_formulas": [{"formula": "CoAs2", "space_group": "P2_1/c", "share_of_atoms": 0.614, "formation_energy_eV_per_atom": -0.277, "structure_is_from": "the Materials Project"}, {"formula": "Ni11As8", "space_group": "P4_12_12", "share_of_atoms": 0.216, "formation_energy_eV_per_atom": -0.309, "structure_is_from": "the Materials Project"}, {"formula": "Co", "share_of_atoms": 0.171}], "energy_above_that_mixture_meV_per_atom": 37}, "structure": {"cell": {"a": 5.153, "b": 3.519, "c": 5.966, "beta": 90.16}, "sites": [["Co", "1a", 0, 0, 0], ["Co", "1a", 0.4999, 0, 0.9277], ["Co", "1b", -0.001, 0.5, 0.4211], ["Ni", "1b", 0.4965, 0.5, 0.498], ["As", "1a", 0.2039, 0, 0.6284], ["As", "1a", 0.7124, 0, 0.2938], ["As", "1b", 0.2856, 0.5, 0.1218], ["As", "1b", 0.7917, 0.5, 0.798]], "relaxed_in": "r²SCAN", "before_relaxation": {"source": "a guess, made by putting other elements into another crystal's structure, and relaxing or resizing it with learned potentials", "space_group": "Pm", "cell": {"a": 5.241, "b": 3.476, "c": 5.871, "beta": 90.21}, "sites": [["Co", "1a", 0, 0, 0], ["Co", "1a", 0.499, 0, 0.9158], ["Co", "1b", 0.0011, 0.5, 0.4107], ["Ni", "1b", 0.4977, 0.5, 0.5019], ["As", "1a", 0.2001, 0, 0.622], ["As", "1a", 0.7089, 0, 0.2893], ["As", "1b", 0.2913, 0.5, 0.1174], ["As", "1b", 0.7967, 0.5, 0.7939]]}}, "notes_on_the_results": {"notes": ["Through its 6 As, Co1 shares faces with 2 Co, edges with 6 Co, and corners with 4 Co (Co–As–Co 130 to 133°) and 8 Ni. Through its 6 As, Co2 shares faces with 2 Co, edges with 2 Co and 4 Ni, and corners with 12 Co (Co–As–Co 123 to 133°). Through its 6 As, Co3 shares faces with 2 Ni, edges with 6 Co, and corners with 8 Co (Co–As–Co 123 to 133°) and 4 Ni. Through its 6 As, Ni shares faces with 2 Co, edges with 4 Co and 2 Ni, and corners with 12 Co.", "The formation energy is relative to ferromagnetic fcc Co (lower in r²SCAN than its usual form), ferromagnetic fcc Ni and black As (not its usual form).", "The relaxed crystal is itself among the listed phases, one built by analogy with a form of Fe₃NiAs₄.", "The magnetic order is undecided, since the lowest states are too close to rank with confidence."]}, "run_times": {"relaxation_and_ground_state": ["The learned potential PET-OMat, first guess at the structure, which DFT may not use (8 atoms): 11 s on 4 vCPUs (AMD EPYC).", "r²SCAN single point, 10 runs (8 atoms): from 19 s (280 k-points, light settings) to 41 s (280 k-points, spin-polarised, light settings) on 4 vCPUs (AMD EPYC), summing to 5.1 min.", "r²SCAN single point, 25 runs (spin-polarised): from 18 s (16 atoms, 144 k-points, light settings) to 1.7 min (16 atoms, 420 k-points) on 16 vCPUs (AMD EPYC), summing to 15 min.", "r²SCAN relaxation, 6 runs (spin-polarised): from 34 s (8 atoms, 360 k-points, 6 steps) to 8.7 min (16 atoms, 216 k-points, 9 steps) on 16 vCPUs (AMD EPYC), summing to 27 min.", "r²SCAN single point with band energies (8 atoms, 840 k-points, bands at 547 k-points, spin-polarised): 50 s on 16 vCPUs (AMD EPYC).", "Together these used 12 vCPU-hours."]}}